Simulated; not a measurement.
{"formula": "Pt3Al", "space_group": "P4/mbm", "property": "orbital make-up of the electronic states", "method": {"name": "r²SCAN, with Löwdin's projections of the states", "program": "our DFT code", "known_error": "In our tests on 61 crystals, our DFT code and VASP agreed within 0.05 eV on a centre and 1 point on a share nine times in ten, but another choice of orbitals often changes a share by 10 to 60% of itself, and typically moves a centre by 0.1 eV, or by 0.3 for an early metal's d and 0.7 for a metal's p."}, "notes": ["Our DFT code projects the states on free atoms' orbitals, made orthogonal by Löwdin's method, and our own script averages over energy, so counts and shares are approximate.", "A shell's centre is the mean energy of the middle 80% of its filled states, over all its element's atoms, and its marks are the means around their 10% and 90% points. Its count includes its share of the bonds, so a formally empty shell has one too.", "Energies are from the Fermi level, and states are counted down to −12 eV, or −17 for Al 3p. A shell may have gaps between its marks, so its centre is a mean and needn't be a level. Weight in a distant band can pull a mark far out, and the centre too.", "Densities of states are of both spins, and are converged to about 5%, except beside narrow peaks and in dips. Those at the Fermi level are averaged over about 0.1 eV, so beside a steep edge they take in its tail.", "The rest of the states lies in shells that aren't named, such as most elements' outer s, or in no orbital, as between the atoms. Most metals' empty p shells aren't projected on, so their neighbours' counts and shares take in part of that weight.", "These states are calculated without spin–orbit coupling, which would split Pt 5d."], "values": {"filled_shells": {"Pt 5d": {"electrons_per_atom": 9.0, "centre_eV": -3.59, "lower_mark_eV": -6.2, "upper_mark_eV": -1.1}, "Al 3p": {"electrons_per_atom": 2.1, "centre_eV": -4.98, "lower_mark_eV": -8.0, "upper_mark_eV": -1.6}}, "states_at_the_fermi_level_per_eV_per_atom": 0.51, "mean_states_per_eV_per_atom_in_ranges_from_the_fermi_level": {"−1.5 to 0 eV": 0.78, "−0.3 to 0 eV": 0.53, "0 to 0.3 eV": 0.54, "0 to 1.5 eV": 0.27}, "shares_at_the_fermi_level_percent": {"Pt 5d": 86, "Al 3p": 4, "the rest": 10}, "states_at_the_fermi_level_per_eV_per_atom_of_its_element": {"Pt 5d": 0.59, "Al 3p": 0.083}}, "structure": {"cell": {"a": 5.473, "c": 7.879}, "sites": [["Pt", "4e", 0, 0, 0.246], ["Pt", "4g", 0.1896, 0.6896, 0], ["Pt", "4h", 0.2649, 0.7649, 0.5], ["Al", "4f", 0, 0.5, 0.2632]], "relaxed_in": "r²SCAN", "starting_structure": "a calculated one from the Materials Project"}, "ground_state": {"method": "r²SCAN", "program": "our DFT code", "energy_above_hull_meV_per_atom": 0, "magnetic_order": "none"}, "notes_on_the_results": {"notes": ["Within 1.5 eV of the Fermi level the density of states, per eV and atom and averaged over about 0.1 eV, is highest (1.15) at −1.35 eV. Within 1.5 eV of the Fermi level it is lowest (0.097) at +0.85 eV."]}, "run_times": {"this_property": ["Our DFT code, r²SCAN single point with density of states (16 atoms, 245 k-points, 1,296-point k-mesh for the density of states): 38 s on 16 vCPUs (Intel Xeon)."]}}